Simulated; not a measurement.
{"formula": "LaInF6", "space_group": "Fm-3m", "property": "Seebeck coefficient against doping and temperature", "of": {"carriers": "electrons"}, "method": {"name": "Boltzmann equation at a constant relaxation time, on r²SCAN's bands with spin–orbit coupling", "program": "The DFT code and BoltzTraP2 26.3.1", "known_error": "In our only tests with gaps over 1 eV in r²SCAN, on three oxides and TiCoSb, whose gaps reach 2.2 eV, it fell short of all 14 measured coefficients, typically by a third."}, "notes": ["BoltzTraP2 interpolated the bands from 40 k-points that symmetry leaves distinct, and misses further points near the edges by about 2 meV.", "Each mass is that of one parabolic band with as many electrons and the same conductivity or Seebeck coefficient.", "While one sign of carrier conducts, the coefficient depends on how the relaxation time changes with energy, and not on its length. The second set of values has scattering in proportion to the density of states, which in doped crystals missed measurements by more, nearly always falling short, and sometimes had the wrong sign.", "The highest power factor is sought among the dopings of 10¹⁷ to 10²¹ per cm³ that give the coefficient the carriers' own sign, and leave the Fermi level within 0.5 eV of the gap.", "Doping only moves the Fermi level in the static crystal's bands, which is crude at 10²¹ per cm³. Phonon drag and polarons are left out, and whether the crystal can be so doped or so heated isn't calculated.", "The remaining notes are on the crystal's structure and ground state.", "The gap of a halide in r²SCAN is typically 25 to 35% too narrow, by our tests."], "values": {"net_doping_per_cm3": [1e+18, 1e+19, 1e+20, 1e+21], "seebeck_coefficient_microvolt_per_K": {"300 K": [-463, -268, -102, -18], "600 K": [-553, -356, -171, -37], "900 K": [-609, -412, -220, -66]}, "seebeck_coefficient_with_scattering_by_density_of_states_microvolt_per_K": {"300 K": [-410, -219, -67, 17], "600 K": [-499, -302, -121, 15], "900 K": [-553, -356, -166, -11]}, "conductivity_over_relaxation_time_1e18_per_ohm_m_s": {"300 K": [0.034, 0.34, 3.2, 20], "600 K": [0.031, 0.31, 3.0, 17], "900 K": [0.026, 0.25, 2.4, 13]}, "fermi_level_above_the_conduction_band_bottom_eV": {"300 K": [-0.07, -0.01, 0.09, 0.37], "600 K": [-0.21, -0.08, 0.06, 0.33], "900 K": [-0.37, -0.19, 0.01, 0.27]}, "conductivity_mass_in_electron_masses": {"300 K": [0.82, 0.83, 0.87, 1.4], "600 K": [0.9, 0.9, 0.95, 1.6], "900 K": [1.1, 1.1, 1.2, 2.1]}, "seebeck_mass_in_electron_masses": {"300 K": [0.79, 0.79, 0.8, 0.6], "600 K": [0.79, 0.79, 0.8, 0.62], "900 K": [0.82, 0.82, 0.82, 0.75]}, "highest_power_factor_over_relaxation_time_1e10_W_per_m_K2_s": {"300 K": 3.5, "600 K": 8.8, "900 K": 12}, "doping_at_that_power_factor_per_cm3": {"300 K": 6e+19, "600 K": 1e+20, "900 K": 2e+20}, "seebeck_coefficient_at_that_power_factor_microvolt_per_K": {"300 K": -138, "600 K": -151, "900 K": -171}, "gap_of_these_bands_eV": 6.85}, "structure": {"cell": {"a": 8.814}, "sites": [["La", "4a", 0, 0, 0], ["In", "4b", 0.5, 0.5, 0.5], ["F", "24e", 0.2644, 0, 0]], "relaxed_in": "r²SCAN", "starting_structure": "a calculated one from the Alexandria database"}, "ground_state": {"method": "r²SCAN", "program": "dft", "energy_above_hull_meV_per_atom": 93, "magnetic_order": "none"}, "notes_on_the_results": {"notes": ["The bands have a gap of 6.85 eV, against a gap of 6.92 eV without spin–orbit coupling. r²SCAN puts empty f bands too low and filled ones too high, so these results would be unreliable if the narrow f bands of La lay near a band edge, which this calculation doesn't tell.", "Within 0.3 eV of their bottom, the conduction bands have minima at Γ (one valley)."]}, "run_times": {"this_property": ["r²SCAN+SOC single point with band energies, 2 runs (8 atoms, 4×4×4 k-mesh): 5 s (bands at 2 k-points) and 9 s (bands at 16 k-points) on 4 vCPUs (AMD EPYC).", "r²SCAN+SOC single point with band energies (8 atoms, 4×4×4 k-mesh, bands at 58 k-points): 9 s on 16 vCPUs (AMD EPYC).", "BoltzTraP2, band interpolation and Boltzmann transport (8 atoms, 22 bands, 40 irreducible k-points): 10 s on 4 vCPUs (AMD EPYC).", "BoltzTraP2, band interpolation and search for valleys (8 atoms, 22 bands, 40 irreducible k-points): 2 s on 4 vCPUs (AMD EPYC).", "Together these used 4.1 vCPU-minutes."]}}